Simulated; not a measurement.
{"formula": "EuF3", "space_group": "Pnma", "property": "relaxed structure and ground state", "method": {"name": "revPBE+D3", "program": "dft", "in_general": "The crystal is relaxed with density functional theory in a plane-wave PAW code, using revPBE+D3, with spin. That is revPBE, a GGA functional, with the D3(BJ) correction for dispersion forces. DFT starts from a learned potential's guess (PET-MAD or PET-OMat) where that lies near the starting structure, and from the starting structure too where the guess goes far. A few collinear magnetic orders are tried wherever a moment survives, and the relaxation keeps the starting symmetry unless such an order lowers it. All this is at 0 K, for perfectly ordered crystals, without zero-point energy, spin–orbit coupling or a Hubbard U.", "caveats": ["The ground state's runs didn't search the filling of the open d or f shell, so a state of lower energy, perhaps with a gap, may have been missed."]}, "notes": ["Eu's 4f electrons are in the valence. Functionals often place such levels poorly, and we haven't tested revPBE+D3 on them."], "caution": "Some of these results are doubtful; see the notes after them.", "structure": {"cell": {"a": 6.672, "b": 7.105, "c": 4.46}, "sites": [["Eu", "4c", 0.1332, 0.25, 0.0607], ["F", "4c", 0.4806, 0.25, 0.9207], ["F", "8d", 0.1645, 0.5649, 0.8893]], "relaxed_in": "revPBE+D3", "starting_structure": "a measured one from the Crystallography Open Database", "before_relaxation": {"space_group": "Pnma", "cell": {"a": 6.616, "b": 7.013, "c": 4.392}, "sites": [["Eu", "4c", 0.135, 0.25, 0.063], ["F", "4c", 0.478, 0.25, 0.924], ["F", "8d", 0.171, 0.565, 0.893]]}}, "values": {"volume_Å3_per_atom": 13.21, "density_g_per_cm3": 6.56, "formation_energy_eV_per_atom": -3.577, "band_gap_eV": 0.0, "magnetic_order": "ferromagnetic", "net_spin_moment_μB_per_formula_unit": 6.0, "largest_atomic_spin_moment_μB": 5.94}, "measured": ["Measured at an unlisted temperature: a = 6.616 Å, b = 7.013 Å and c = 4.392 Å (Journal of Alloys and Compounds 347, 1, 2002; COD 1532444). The relaxed volume is 3.8% larger. In the measured cell, the relaxed fractional coordinates put every atom within 0.05 Å of its measured place."], "notes_on_the_results": {"notes": ["Relaxed EuF₃: space group Pnma, 16 atoms in the primitive cell, 13.21 Å³ per atom, 6.56 g/cm³", "Neighbours: Eu has 9 F at 2.37 to 2.53 Å. F1 has 3 Eu (1 at 2.38, 1 at 2.40 and 1 at 2.53 Å). F2 has 3 Eu (1 at 2.37 and 2 at 2.39 Å). The shortest Eu–Eu distance is 3.74 Å.", "Formation energy: −3.577 eV per atom, from bcc Eu (space group Im-3m, antiferromagnetic in revPBE+D3) and F₂ molecules.", "A moment of about 6 μB marks Eu as trivalent, or nearly so. The real trivalent ion has no moment in its ground state, since its orbital moment, which is left out here, cancels its spin. Functionals also tend to put its one empty majority-spin 4f level too low, which can make a gap far too narrow.", "Magnetism: ferromagnetic, with a net moment of 6.00 μB per formula unit (μ₀M = 1.323 T). The pairs that F bridges at over 140° are Eu–F–Eu at 4.47 Å (140°). The moments within atomic spheres, whose radii are about 0.4 of each atom's shortest bond and so grow with it, are Eu 5.94, F2 −0.03 μB.", "This is the lowest state found from 13 collinear starts. On the structure relaxed from parallel spins, rougher runs with fewer k-points give the states these energies in meV per Eu, by the share of Eu–Eu pairs that are opposed: parallel, 0; half at 3.74 Å, 1/4 at 4.01 Å, half at 4.34 Å and 1/6 at 4.47 Å, +10.5; all at 3.74 Å, all at 4.01 Å, all at 4.34 Å and none at 4.47 Å, +15.3; none at 3.74 Å, half at 4.01 Å, none at 4.34 Å and 1/3 at 4.47 Å, +17.6. With each relaxed and with the full k-points, the best other state of short period (all at 3.74 Å, half at 4.01 Å, none at 4.34 Å and 2/3 at 4.47 Å) lies 14.3 meV per Eu higher. An order that turns over less often, as with two layers up and two down, or unevenly, as with one spin in four, lies closer to parallel spins, at +6.9 meV per Eu with the full k-points, but isn't counted as the best other state. The list leaves out further states, from +19.7 up.", "Band gap (revPBE+D3): none, so it is a metal. The density of states at the Fermi level, averaged over about 0.1 eV, is 2.35 per eV per atom. Its spin polarisation is 100%, in favour of the majority spin. It is a half-metal: the minority spin has a gap of 4.96 eV, with the Fermi level 1.07 eV above the gap's lower edge."], "on_the_method": {"caveats": ["A moment of about 6 μB marks Eu as trivalent, or nearly so. The real trivalent ion has no moment in its ground state, since its orbital moment, which is left out here, cancels its spin. Functionals also tend to put its one empty majority-spin 4f level too low, which can make a gap far too narrow."]}}, "run_times": {"this_calculation": ["revPBE+D3 single point, 7 runs (16 atoms, spin-polarised): from 10 s to 21 s (both of those: 90 k-points, light settings) on 4 vCPUs (AMD EPYC), summing to 95 s.", "revPBE+D3 single point, 14 runs (spin-polarised): from 7 s (32 atoms, 48 k-points, light settings) to 68 s (64 atoms, 128 k-points) on 16 vCPUs, summing to 5.6 min.", "revPBE+D3 relaxation, 3 runs (spin-polarised): from 27 s (16 atoms, 200 k-points, 8 steps) to 83 s (32 atoms, 90 k-points, 8 steps) on 16 vCPUs (AMD EPYC), summing to 3.0 min.", "revPBE+D3 single point with band energies, 2 runs (16 atoms, 512 k-points, spin-polarised): 16 s (bands at 45 k-points) and 24 s (bands at 206 k-points) on 16 vCPUs (AMD EPYC).", "s-dftd3, D3 dispersion energies at several volumes (16 atoms): 1 s on 4 vCPUs (AMD EPYC).", "Together these used 2.6 vCPU-hours."]}}